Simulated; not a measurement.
{"formula": "PdF4", "space_group": "Cmce", "property": "relaxed structure and formation energy", "method": {"name": "r²SCAN+rVV10", "program": "dft", "known_error": "On layered crystals in our tests, it missed measured formation enthalpies by 0.08 eV per atom and volumes by 1.9% on average; but in 131 F-rich crystals, r²SCAN+rVV10, mostly without a U, made every volume smaller than the measured one, by 6% on average. Its competing phases and elements may have used any of our builds. Put on one zero, their energies agreed within 0.13 meV per atom in nine of ten, but about one magnetic run in fifty ended in another state."}, "notes": ["The hull is built from a list of measured and predicted phases of these elements, in the same method. Most of those were relaxed by a learned potential and then loosely by DFT, which in a few left the potential's cell as it was.", "In our tests the cohesive energies of 22 transition metals missed by 0.4 eV per atom on average, and a compound carries its elements' errors in proportion.", "The states at the Fermi level are averaged over about 0.1 eV.", "A label such as F1 counts that element's sites, in the structure's order.", "The formation energy is relative to fcc Pd (ferromagnetic in r²SCAN+rVV10, unlike the real metal; the moments lower that metal by about 10 meV per Pd atom) and F₂ molecules."], "caution": "Some of these results are doubtful; see the notes after them.", "structure": {"cell": {"a": 5.391, "b": 9.394, "c": 4.593}, "sites": [["Pd", "4a", 0, 0, 0], ["F", "8e", 0.25, 0.0894, 0.25], ["F", "8f", 0, 0.1579, 0.7482]], "relaxed_in": "r²SCAN+rVV10", "before_relaxation": {"source": "a calculated one from the Alexandria database", "space_group": "P2_1/c", "cell": {"a": 5.787, "b": 4.852, "c": 5.52, "beta": 117.01}, "sites": [["Pd", "2a", 0, 0, 0], ["F", "4e", 0.1593, 0.2494, 0.3263], ["F", "4e", 0.3076, 0.7201, 0.6455]]}}, "values": {"formation_energy_eV_per_atom": -1.312, "energy_above_hull_meV_per_atom": 77, "cohesive_energy_eV_per_atom": 2.91, "band_gap_eV": 0.0, "states_at_fermi_level_per_eV_per_atom": 0.39, "unenhanced_sommerfeld_coefficient_mJ_per_K2_per_mol_of_atoms": 0.91, "density_g_per_cm3": 5.21, "volume_Å3_per_atom": 11.63, "magnetic_order": "none", "dimensions_of_bonding": 2, "is_polar": false, "nearest_neighbours_Å": {"Pd–F": 1.88}, "neighbours": {"Pd": "6 F (2 at 1.88 and 4 at 1.96 Å) [PdF₆ octahedron, angles 87 to 93°]", "F1": "2 Pd at 1.96 Å (129° apart)", "F2": "1 Pd at 1.88 Å"}, "shortest_distances_of_other_pairs_Å": {"Pd–Pd": 3.54}, "lowest_mixture_of_other_formulas": [{"formula": "PdF5", "space_group": "C2/c", "share_of_atoms": 0.6, "formation_energy_eV_per_atom": -1.139, "structure_is_from": "Alexandria"}, {"formula": "PdF3", "space_group": "R-3", "share_of_atoms": 0.4, "formation_energy_eV_per_atom": -1.502, "structure_is_from": "our own calculations"}], "energy_above_that_mixture_meV_per_atom": -28}, "measured": ["Measured on PdF4 (Fdd2): volume 12.57 Å³/atom (diffraction)."], "notes_on_the_results": {"notes": ["DFT reaches this structure both by itself and after a learned potential has taken the relaxation's first steps. No distortion of lower symmetry was looked for, except any that an order of spins or orbitals brings, so the crystal may be unstable against one.", "The crystal's relaxation began in space group P2_1/c with 10 atoms in the primitive cell, and ended within 0.03 Å of the higher symmetry of space group Cmce.", "Through its 6 F, Pd shares corners with 4 Pd (Pd–F–Pd 129°).", "The strongest bonds, judged by their lengths, form layers, and the shortest contact between those is F–F at 2.73 Å.", "The crystal lies 77 meV per atom above another structure of this formula, one from the Materials Project in space group I4_1md. That structure has a formation energy of −1.389 eV per atom and 12.2 Å³ per atom, and is listed with 10 atoms in its primitive cell. On its own mesh of k-points, that structure's gap is 1.3 eV in r²SCAN+rVV10. The Materials Project or the COD lists a sample in that space group.", "No lower state came from starting with parallel or opposed spins. The relaxation ended with a net 0.17 μB in its cell of 10 atoms, which counts as only a trace, so the final run had no spin.", "In our runs, under 1% of the halogen-rich crystals that began from a measured structure were metals without moments. So the real crystal may distort, split its valences or take moments, and have a gap, though HSE06 seldom opened one in such a metal's own structure."]}, "run_times": {"relaxation_and_ground_state": ["The learned potential PET-MAD, first guess at the structure, which DFT may not use (10 atoms): 17 s on 4 vCPUs (AMD EPYC).", "r²SCAN+rVV10 single point, 9 runs (10 atoms): from 4 s (160 k-points, light settings) to 23 s (100 k-points, spin-polarised) on 4 vCPUs, summing to 2.0 min.", "r²SCAN+rVV10 single point, 5 runs (spin-polarised, light settings): from 7 s to 15 s (both of those: 20 atoms, 90 k-points) on 16 vCPUs, summing to 56 s.", "r²SCAN+rVV10 relaxation, 8 runs (10 atoms): from 6 s (120 k-points, spin-polarised, 2 steps) to 52 s (300 k-points, spin-polarised, 11 steps) on 16 vCPUs (Intel Xeon), summing to 3.4 min.", "r²SCAN+rVV10 single point with band energies (10 atoms, 360 k-points, bands at 514 k-points): 54 s on 16 vCPUs (Intel Xeon).", "Together these used 92 vCPU-minutes."]}}